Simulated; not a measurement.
{"formula": "ZnP2S6", "space_group": "C2/c", "property": "point defect", "of": {"defect": "interstitial H"}, "method": {"name": "r²SCAN supercell at one k-point, searched from several starting structures in PBEsol, corrected for its size, and set against HSE06's band edges", "program": "VASP 6.6.1, with our DFT code for the band edges and the permittivity, and pydefect 0.10.1 for the correction", "known_error": "Hydrogen's levels were 0.07 eV from measured ones on average in eight semiconductors, though in wide gaps it came out deep where a shallow state is also seen; formation energies were 0.5 eV off for Schottky and Frenkel pairs, nearly all in halides, and a like calculation of neutral oxygen vacancies was 0.8 eV off."}, "notes": ["Charges from +1 to −1 were calculated, in a supercell of 54 atoms whose images lie 11.2 Å apart. There, at one mean-value k-point, away from Γ, VASP relaxed eleven defect structures with PBEsol, and then, with r²SCAN, the best at each charge that the defect held. A relaxation stops, often at its first step in the second functional, once it is predicted to gain under 4 meV more in the first or 8 meV in the second, and that gain is counted. One that runs out of steps may have up to 50 meV left. The size correction (after Kumagai and Oba) uses a static permittivity of 7.5 to 10.8 by axis.", "Only its likeliest places were calculated, so a lower one may have been missed. Only the nearest neighbours are listed, so longer bonds may be left out. HSE06 often makes so wide a gap too narrow, by a few tenths of an eV or, in the widest, by over 2 eV, so levels may lie further from one edge or both than is given, and one just inside the true gap may be missed. The edges' error also passes into the formation energies of charged states, and of those with a shallow or localised carrier.", "The remaining notes are on the crystal's structure and ground state.", "The gap in r²SCAN is typically 20 to 30% too narrow, by our tests."], "caution": "Some of these results are doubtful; see the notes after them.", "structure": {"cell": {"a": 12.508, "b": 12.54, "c": 5.671, "beta": 116.63}, "sites": [["Zn", "4e", 0, 0.2132, 0.25], ["P", "8f", 0.219, 0.4152, 0.3005], ["S", "8f", 0.1067, 0.0864, 0.5923], ["S", "8f", 0.1299, 0.2854, 0.1034], ["S", "8f", 0.1515, 0.44, 0.5793]], "relaxed_in": "r²SCAN", "starting_structure": "a calculated one from the Alexandria database"}, "values": {"host_band_gap_eV": 3.04, "stable_charges": [1, -1], "transition_levels": [{"charges": "+1/-1", "above_valence_band_eV": 1.36, "below_conduction_band_eV": 1.68}], "formation_energy_with_fermi_level_at_valence_band_top_eV": {"+1": -0.3, "0": 1.77, "-1": 2.43}, "formation_energy_with_fermi_level_in_mid_gap_eV": 0.91, "growth_for_these_energies": {"favours_the_defect": "most", "chemical_potentials_from_elements_at_0_K_eV": {"H": -0.71}, "in_equilibrium_with": ["H₂ gas at 1000 K and 1 bar"]}}, "ground_state": {"method": "r²SCAN", "program": "our DFT code", "energy_above_hull_meV_per_atom": 45, "magnetic_order": "none"}, "notes_on_the_results": {"notes": ["Aligned by the mean electrostatic potential, HSE06's valence-band top lies 0.44 eV below r²SCAN's, and its conduction-band bottom 0.26 eV above r²SCAN's, whose gap is 2.35 eV with the supercell's settings. Unless it is said below, a deep level stays put while those edges move, so its depth changes by that edge's shift.", "The level (+1/−1) takes more than one electron at once (negative U), and there the charge 0 lies 0.70 eV higher.", "At a charge of +1, it has 1 S at 1.36 Å, and one Zn atom has moved 0.9 Å away from it. At a charge of −1, it has 1 P at 1.40 Å, and one P atom has moved 1.1 Å towards it.", "At a charge of 0 and −1 at least one starting structure didn't settle, or rearranged the whole cell, and is left out. Not every starting structure settled in the search for a distortion that traps a hole at a charge of −1, so a lower state at a charge of 0 may have been missed.", "H₂ is taken as no richer than at 1000 K and 1 bar, and all else is at 0 K. Steam and hydrogen's other gaseous compounds are counted only as solids at 0 K, so in a crystal that hydrogen reduces easily the true formation energy is higher. With the Fermi level less than 0.30 eV above the valence-band top, or less than 0.61 eV below the conduction-band bottom, its energy is below zero, so it would form until it had pushed the Fermi level back."]}, "run_times": {"this_property": ["Our DFT code, r²SCAN single point (18 atoms, 24 k-points): 16 s on 4 vCPUs (Intel Xeon).", "Our DFT code, HSE06 single point with band energies (18 atoms, 24 k-points, bands at 3 k-points): 69 s on 16 vCPUs (AMD EPYC).", "Our DFT code, r²SCAN single point with band energies (18 atoms, 45 k-points, bands at 4 k-points): 18 s on 4 vCPUs (Intel Xeon).", "Our DFT code, r²SCAN DFPT Γ-point phonons, permittivity and Born charges with their ground state (18 atoms, 45 k-points, further k-points of its own for the field's response): 35 s on 16 vCPUs (AMD EPYC).", "pydefect, finite-size charge corrections, 13 runs: 2 s each on 4 vCPUs (AMD EPYC), summing to 26 s.", "Its runs, timed or not, include those on the perfect crystal, and any on an element, but not those behind its hull of competing phases."]}}